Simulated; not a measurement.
{"formula": "YbAgGe", "space_group": "P-62m", "property": "relaxed structure and ground state", "method": {"name": "HSEsol", "program": "dft", "in_general": "The crystal is relaxed with density functional theory in a plane-wave PAW code, using HSEsol, a hybrid of PBEsol with a quarter of exact exchange at short range, with spin. DFT starts from a learned potential's guess (PET-MAD or PET-OMat) where that lies near the starting structure, and from the starting structure too where the guess goes far. A few collinear magnetic orders are tried wherever a moment survives, and the relaxation keeps the starting symmetry unless such an order lowers it. All this is at 0 K, for perfectly ordered crystals, without zero-point energy, spin–orbit coupling, a Hubbard U or long-range dispersion forces. Here r²SCAN relaxes each crystal first and searches its magnetic orders. HSEsol then relaxes it again on a coarser k-mesh, and its energy is corrected to the usual mesh by the change that r²SCAN shows between the two. In HSE06, where we tested it, that leaves an error of about 2 meV per atom in an insulator, and up to 20 in a metal. Where both functionals give a crystal no moments and a gap of over 0.15 eV, and r²SCAN shows that the coarser mesh displaces its structure, that is corrected in the same way.", "caveats": ["HSEsol keeps HSE06's screening length, which HSE06's authors chose partly by its agreement with 13 solids' measured band gaps."]}, "notes": ["Yb's 4f electrons are in the valence. Functionals often place such levels poorly, and we haven't tested HSEsol on them.", "HSEsol began from r²SCAN's result, and ran on a coarser k-mesh. Its energy is corrected to the usual mesh by the change that r²SCAN shows between the two, which in a metal leaves it uncertain by 5 to 20 meV per atom."], "values": {"volume_Å3_per_atom": 20.62, "density_g_per_cm3": 9.49, "formation_energy_eV_per_atom": -0.449, "band_gap_eV": 0.0, "magnetic_order": "none"}, "structure": {"cell": {"a": 6.995, "c": 4.38}, "sites": [["Yb", "3f", 0.4269, 0, 0], ["Ag", "3g", 0.7606, 0, 0.5], ["Ge", "1a", 0, 0, 0], ["Ge", "2d", "1/3", "2/3", 0.5]], "relaxed_in": "HSEsol", "starting_structure": "a measured one from the Crystallography Open Database", "before_relaxation": {"space_group": "P-62m", "cell": {"a": 7.052, "c": 4.139}, "sites": [["Yb", "3f", 0.4184, 0, 0], ["Ag", "3g", 0.7499, 0, 0.5], ["Ge", "1a", 0, 0, 0], ["Ge", "2d", "1/3", "2/3", 0.5]]}}, "measured": ["Measured at an unlisted temperature: a = 7.052 Å and c = 4.139 Å (Zeitschrift für Kristallographie 212, 58, 1997; COD 8103393). The relaxed volume is 4.1% larger. In the measured cell, the relaxed fractional coordinates put every atom within 0.08 Å of its measured place."], "notes_on_the_results": {"notes": ["Relaxed YbAgGe: space group P-62m, 9 atoms in the primitive cell, 20.62 Å³ per atom, 9.49 g/cm³", "Neighbours: Yb has 5 Ge (1 at 2.99 and 4 at 3.02 Å), 6 Ag (2 at 3.20 and 4 at 3.39 Å) and 4 Yb at 3.61 Å. Ag has 4 Ge (2 at 2.72 and 2 at 2.76 Å), 2 Ag at 2.90 Å and 6 Yb (2 at 3.20 and 4 at 3.39 Å). Ge1 has 6 Ag at 2.76 Å and 3 Yb at 2.99 Å. Ge2 has 3 Ag at 2.72 Å and 6 Yb at 3.02 Å.", "Formation energy: −0.449 eV per atom, from fcc Yb (space group Fm-3m), fcc Ag (space group Fm-3m) and Ge (space group Fd-3m).", "Magnetism: no moments. r²SCAN gives moments, which didn't survive in HSEsol. Weak ones can be lost as a run starts, so that isn't certain.", "r²SCAN had relaxed the crystal to 20.61 Å³ per atom.", "Band gap (HSEsol): none, so it is a metal."]}, "run_times": {"this_calculation": ["r²SCAN single point, 13 runs: from 13 s (9 atoms, 96 k-points) to 7.1 min (9 atoms, 576 k-points, spin-polarised) on 4 vCPUs, summing to 36 min.", "r²SCAN single point, 4 runs (spin-polarised): from 1.9 min (18 atoms, 162 k-points, light settings) to 7.0 min (9 atoms, 576 k-points) on 16 vCPUs, summing to 18 min.", "r²SCAN single point (18 atoms, 288 k-points, spin-polarised): 10 min on 32 vCPUs (AMD EPYC).", "r²SCAN relaxation (9 atoms, 225 k-points, spin-polarised, 6 steps): 74 s on 16 vCPUs (AMD EPYC).", "r²SCAN single point, with its SCF unconverged (18 atoms, 288 k-points, spin-polarised): 5.1 min on 16 vCPUs (AMD EPYC).", "HSEsol single point, 5 runs (9 atoms, 96 k-points): from 94 s to 5.8 min (both of those: spin-polarised) on 16 vCPUs, summing to 18 min.", "HSEsol relaxation (9 atoms, 96 k-points, 6 steps): 4.8 min on 16 vCPUs (AMD EPYC).", "Together these used 20 vCPU-hours."]}}